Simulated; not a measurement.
{"formula": "ScTi2Ni4Ge4", "space_group": "Immm", "property": "orbital make-up of the electronic states", "method": {"name": "r²SCAN, with Löwdin's projections of the states", "program": "our DFT code", "known_error": "In our tests on 61 crystals, our DFT code and VASP agreed within 0.05 eV on a centre and 1 point on a share nine times in ten, but another choice of orbitals often changes a share by 10 to 60% of itself, and typically moves a centre by 0.1 eV, or by 0.3 for an early metal's d and 0.7 for a metal's p."}, "notes": ["Our DFT code projects the states on free atoms' orbitals, made orthogonal by Löwdin's method, and our own script averages over energy, so counts and shares are approximate.", "A shell's centre is the mean energy of the middle 80% of its filled states, over all its element's atoms, and its marks are the means around their 10% and 90% points. Its count includes its share of the bonds, so a formally empty shell has one too.", "Energies are from the Fermi level, and states are counted down to −12 eV, or −17 for Sc 3d, Ti 3d, Ge 4s and Ge 4p. A shell may have gaps between its marks, so its centre is a mean and needn't be a level. Weight in a distant band can pull a mark far out, and the centre too.", "Densities of states are of both spins, and are converged to about 5%, except beside narrow peaks and in dips. Those at the Fermi level are averaged over about 0.1 eV, so beside a steep edge they take in its tail.", "The rest of the states lies in shells that aren't named, such as most elements' outer s, or in no orbital, as between the atoms. Most metals' empty p shells aren't projected on, so their neighbours' counts and shares take in part of that weight.", "The d shell of Sc is wide enough to take in part of the neighbours' states, so its weight in the filled states and at the Fermi level can be too high."], "structure": {"cell": {"a": 3.78, "b": 6.555, "c": 12.49}, "sites": [["Sc", "2a", 0, 0, 0], ["Ti", "4j", 0.5, 0, 0.3757], ["Ni", "8l", 0, 0.3006, 0.3222], ["Ge", "4h", 0, 0.1913, 0.5], ["Ge", "4i", 0, 0, 0.2198]], "relaxed_in": "r²SCAN", "starting_structure": "a calculated one from the Open Quantum Materials Database"}, "values": {"filled_shells": {"Sc 3d": {"electrons_per_atom": 2.0, "centre_eV": -2.3, "lower_mark_eV": -6.8, "upper_mark_eV": -0.2}, "Ti 3d": {"electrons_per_atom": 2.9, "centre_eV": -2.13, "lower_mark_eV": -5.8, "upper_mark_eV": -0.4}, "Ni 3d": {"electrons_per_atom": 8.9, "centre_eV": -2.34, "lower_mark_eV": -4.0, "upper_mark_eV": -1.1}, "Ge 4s": {"electrons_per_atom": 1.4, "centre_eV": -9.63, "lower_mark_eV": -11.3, "upper_mark_eV": -5.6}, "Ge 4p": {"electrons_per_atom": 3.3, "centre_eV": -3.79, "lower_mark_eV": -6.4, "upper_mark_eV": -1.2}}, "states_at_the_fermi_level_per_eV_per_atom": 0.65, "mean_states_per_eV_per_atom_in_ranges_from_the_fermi_level": {"−1.5 to 0 eV": 0.75, "−0.3 to 0 eV": 0.56, "0 to 0.3 eV": 0.56, "0 to 1.5 eV": 0.68}, "shares_at_the_fermi_level_percent": {"Ni 3d": 43, "Ti 3d": 26, "Ge 4p": 15, "Sc 3d": 13, "Ge 4s": 1, "the rest": 3}, "states_at_the_fermi_level_per_eV_per_atom_of_its_element": {"Sc 3d": 0.91, "Ti 3d": 0.93, "Ni 3d": 0.77, "Ge 4s": 0.01, "Ge 4p": 0.26}}, "ground_state": {"method": "r²SCAN", "program": "our DFT code", "energy_above_hull_meV_per_atom": 29, "magnetic_order": "none"}, "notes_on_the_results": {"notes": ["Within 1.5 eV of the Fermi level the density of states, per eV and atom and averaged over about 0.1 eV, is highest (1.65) at −1.40 eV. Within 1.5 eV of the Fermi level it is lowest (0.40) at −0.30 eV."]}, "run_times": {"this_property": ["Our DFT code, r²SCAN single point with density of states (11 atoms, 10×10×10 k-mesh, 18×18×18 k-mesh for the density of states): 70 s on 16 vCPUs (AMD EPYC)."]}}